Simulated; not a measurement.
{"formula": "Ca2La3YTe6", "space_group": "C2/m", "property": "orbital make-up of the electronic states", "method": {"name": "r²SCAN+rVV10, with Löwdin's projections of the states", "program": "our DFT code", "known_error": "In our tests on 61 crystals, our DFT code and VASP agreed within 0.05 eV on a centre and 1 point on a share nine times in ten, but another choice of orbitals often changes a share by 10 to 60% of itself, and typically moves a centre by 0.1 eV, or by 0.3 for an early metal's d and 0.7 for a metal's p."}, "notes": ["Our DFT code projects the states on free atoms' orbitals, made orthogonal by Löwdin's method, and our own script averages over energy, so counts and shares are approximate.", "A shell's centre is the mean energy of the middle 80% of its filled states, over all its element's atoms, and its marks are the means around their 10% and 90% points. Its count includes its share of the bonds, so a formally empty shell has one too.", "Energies are from the Fermi level, and states are counted down to −12 eV, or −17 for La 5d, Y 4d, Te 5s and Te 5p. A shell may have gaps between its marks, so its centre is a mean and needn't be a level. Weight in a distant band can pull a mark far out, and the centre too.", "Densities of states are of both spins, and are converged to about 5%, except beside narrow peaks and in dips. Those at the Fermi level are averaged over about 0.1 eV, so beside a steep edge they take in its tail.", "The rest of the states lies in shells that aren't named, such as most elements' outer s, or in no orbital, as between the atoms. Most metals' empty p shells aren't projected on, so their neighbours' counts and shares take in part of that weight.", "The empty d shell of Ca is projected on for the shares, and not for the counts.", "The d shells of Ca, La and Y are wide enough to take in part of the neighbours' states, so their weight in the filled states and at the Fermi level can be too high.", "The f shell of La is empty in the free atom, so its count is mixed in from other states, and its weight in the filled states and at the Fermi level depends much on the projection.", "These states are calculated without spin–orbit coupling, which would split Te 5p."], "structure": {"cell": {"a": 7.751, "b": 13.421, "c": 7.842, "beta": 109.23}, "sites": [["Ca", "4g", 0, 0.1663, 0], ["La", "2c", 0, 0, 0.5], ["La", "4h", 0, 0.3299, 0.5], ["Y", "2b", 0, 0.5, 0], ["Te", "4i", 0.2492, 0, 0.2392], ["Te", "8j", 0.2434, 0.3347, 0.2343]], "relaxed_in": "r²SCAN+rVV10", "starting_structure": "a calculated one from the Alexandria database"}, "values": {"filled_shells": {"La 5d": {"electrons_per_atom": 2.2, "centre_eV": null, "lower_mark_eV": null, "upper_mark_eV": -0.2}, "La 4f": {"electrons_per_atom": 0.2, "centre_eV": -2.24, "lower_mark_eV": -4.3, "upper_mark_eV": -0.1}, "Y 4d": {"electrons_per_atom": 2.2, "centre_eV": null, "lower_mark_eV": null, "upper_mark_eV": -0.2}, "Te 5s": {"electrons_per_atom": 1.7, "centre_eV": -12.36, "lower_mark_eV": -12.6, "upper_mark_eV": -12.2}, "Te 5p": {"electrons_per_atom": 4.7, "centre_eV": -4.03, "lower_mark_eV": -5.1, "upper_mark_eV": -3.2}}, "states_at_the_fermi_level_per_eV_per_atom": 0.5, "mean_states_per_eV_per_atom_in_ranges_from_the_fermi_level": {"−1.5 to 0 eV": 0.22, "−0.3 to 0 eV": 0.46, "0 to 0.3 eV": 0.51, "0 to 1.5 eV": 2.29}, "shares_at_the_fermi_level_percent": {"La 5d": 54, "Y 4d": 16, "La 4f": 9, "Ca 3d": 7, "Te 5p": 7, "the rest": 6}, "states_at_the_fermi_level_per_eV_per_atom_of_its_element": {"Ca 3d": 0.22, "La 5d": 1.08, "La 4f": 0.18, "Y 4d": 0.94, "Te 5s": 0.003, "Te 5p": 0.071}}, "ground_state": {"method": "r²SCAN+rVV10", "program": "our DFT code", "energy_above_hull_meV_per_atom": 31, "magnetic_order": "none"}, "notes_on_the_results": {"notes": ["Part of La 5d lies far down, among the s bands, which pull its lower mark down to −8.7 eV, and can pull its centre too, which comes out at −3.05 eV, so neither is given as a value.", "Part of Y 4d lies far down, among the s bands, which pull its lower mark down to −8.9 eV, and can pull its centre too, which comes out at −3.25 eV, so neither is given as a value.", "Within 1.5 eV of the Fermi level the density of states, per eV and atom and averaged over about 0.1 eV, is highest (7.24) at +1.35 eV. Unaveraged, it is under 0.002, as in a gap or a very light band, from about −2.47 to −1.32 eV."]}, "run_times": {"this_property": ["Our DFT code, r²SCAN+rVV10 single point with density of states, 2 runs (12 atoms, 180 k-points, 900-point k-mesh for the density of states): 2.5 to 2.7 min each on 16 vCPUs (Intel Xeon).", "Of these, the runs added for the analysis of the shells (methods run: r²SCAN+rVV10) used 40 vCPU-minutes.", "Of these, the runs added for the analysis of the Fermi level (methods run: r²SCAN+rVV10) used 43 vCPU-minutes.", "A calculation may also rest on runs that weren't added for it."]}}